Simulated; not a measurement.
{"step": "AlH3Cl* + MoO2Cl* → MoHO2Cl* + AlH2Cl*", "face": "Mo(110)", "about": "Part of a network of reactions for the thermal atomic layer deposition of Mo on itself. The slab was cut from the crystal at rev-vdW-DF2's lattice (a = 3.149 Å), and is 6.7 Å thick, with its lowest 50% of atoms held. In rev-vdW-DF2's tests of this slab with Cl, CO and an adatom, a finer k-mesh than the energies' moved an energy of adsorption by up to 0.03 eV (1.5%), a wider cell (where the site was the same) by 0.02 eV (0.8%), and more held layers by 0.02 eV (0.9%), where the percentages are of those energies' mean size. ", "method": "Plane-wave PAW DFT in our DFT code. rev-vdW-DF2 made the structures and vibrations, from starts that learned potentials proposed, and r²SCAN+rVV10, optB88-vdW and RPBE are single points on those structures. optB88-vdW is close kin to rev-vdW-DF2, so their agreement shows little, and RPBE has no dispersion, so it binds large fragments too weakly. A star marks what is adsorbed. Each fragment is alone in its cell on a clean face, where a film that grows is crowded and rough. Energies are electronic, with no zero-point energy unless they say so. The slab is Mo64, with its lowest 32 atoms held, in a cell of 1.12 nm² by 25 Å, with a dipole correction. Its k-mesh is 2×2 shifted for structures and 3×3 for energies, which are extrapolated from a Gaussian smearing of 0.2 eV. Each energy had a search for lower electronic states. rev-vdW-DF2's also tested for a magnet, and the other methods have spin only where it found one. Wavenumbers are with the slab held still, so by the reduced mass the stretch of a bond to one of its atoms is too low, by up to about half where that atom is much the lighter. Reactants and products are each at their lowest found, and apart, from runs that aren't among those timed here. Atoms count as bonded within 1.22 times the sum of their covalent radii plus 0.1 Å, and hollows of different stacking aren't told apart.", "search": "The learned potential PET-MAD began 36 scans and 80 guesses with the bonds half made, and refined the lowest. Another learned potential climbed from 32 copies of the lowest tops. A second search began from a low pose of AlH3Cl* that DFT had relaxed. DFT tried 2 of the lowest paths, and a lower one may exist. Moves between sites and conformers are taken to be faster than the step. One calculator jumped between all these structures, which is the likely cause of any warning on its trajectory's energy.", "known_errors": ["Against 15 barriers of small molecules on Ru, Rh, Ir and NiAl, derived from measurements (three are those of functionals that match molecular beams, one of them RPBE), the mean absolute error was 0.41 eV (46% of the mean size) in rev-vdW-DF2, 0.50 (55%) in r²SCAN+rVV10, 0.35 (39%) in optB88-vdW and 0.16 (18%) in RPBE. On average rev-vdW-DF2 put the 7 from the gas 0.56 eV (77%) too low, the 5 splittings on the surface 0.29 eV (31%) too low and the 3 recombinations 0.28 eV (22%) too high. In rev-vdW-DF2, 29 differences between them of over 0.2 eV (0.87 on average) were 58% off, and 86% had the right sign. So rev-vdW-DF2 missed our pass mark (0.2 eV and 25%, with differences under 50% off and 85% right in sign). RPBE met it. Trends between faces are barely tested. No measured case had a halogen, a precursor or a large ligand, or was on Mo or a silicide.", "In all 26 whole reactions that were checked against tabulated enthalpies (of metal halides, carbonyls and RuO₄), all four methods put the way from the gaseous precursor to the film too far uphill, by a mean 1.6 to 1.9 eV a molecule (47% to 57% of the mean size). Their spread doesn't show this error, and how it's shared among the steps is unknown.", "A random 162 steps were searched again on PET-MAD alone, about three times as hard and from another seed. In rev-vdW-DF2 its top was over 0.1 eV lower (about 14% of a typical barrier) in 24, and that much higher in 11. Only 10 of the lower ones were converged saddles that lead to the products, and those were at most 0.5 eV lower.", "As a test of the program alone, VASP made r²SCAN+rVV10 single points on the same structures for 1099 steps of smaller fragments without spin. Its barriers differed from our DFT code's by a mean 0.004 eV (0.6% of their mean size), and by at most 0.03."], "outcome": "On the lowest proposed path DFT couldn't converge this step's saddle, so the barrier is only an estimate, which may be too high or too low. The top is no stationary point: DFT relaxed it with its reacting coordinates held where PET-MAD's path was highest, and with springs on any other bond within the adsorbate that was about to part. ", "reaction_energy_eV": {"rev-vdW-DF2": -0.31, "r²SCAN+rVV10": -0.31, "optB88-vdW": -0.3, "RPBE": -0.5, "range": "0.20 eV, 56% of their mean size (0.01 eV without RPBE)", "signs": "agree"}, "in_rev-vdW-DF2": {"apart": {"AlH3Cl*": "Al to 3 Mo; H to 1 Mo (×2); H to 3 Mo", "MoO2Cl*": "Mo to 4 Mo; Cl to 1 Mo; O to 3 Mo (×2)", "AlH2Cl*": "Al to 3 Mo; H to 1 Mo (×2)", "MoHO2Cl*": "Mo to 4 Mo; H to 2 Mo; O to 3 Mo (×2)"}, "at_the_top": {"bonds_to_the_slab_Å": {"Al1–Mo(s)": [2.72, 2.79, 3.23, 3.25], "Cl2–Mo(s)": [2.71], "H3–Mo(s)": [1.84], "H4–Mo(s)": [1.86], "H5–Mo(s)": [1.85, 1.88, 1.88], "Mo6–Mo(s)": [2.63, 2.81, 2.84, 3.16], "O8–Mo(s)": [2.13, 2.13, 2.19]}, "own_bonds_Å": {"Al1–Cl2": 2.24, "Al1–H3": 1.77, "Al1–H4": 1.86, "Al1–H5": 1.81, "Al1–Mo6": 3.1, "Al1–Cl7": 2.18, "Mo6–Cl7": 2.71, "Mo6–O8": 2.1, "Mo6–O9": 1.7}, "bader_charge_e": -1.73, "bader_charges_e": {"Al1": 2.22, "Cl2": -0.75, "H3": -0.6, "H4": -0.58, "H5": -0.66, "Mo6": 1.29, "Cl7": -0.74, "O8": -1.14, "O9": -0.77}, "work_function_eV": {"clean": 4.84, "with_it": 5.21}, "d_band_centre_of_the_bonded_atoms_when_clean_eV": -0.21, "largest_move_of_a_slab_atom_Å": 0.25, "wavenumbers_cm-1": "330i 61 70 88 90 116 133 144 159 173 190 201 214 321 355 394 448 458 468 928 929 1059 1118 1282 1385 1451 1464", "structure_Å": "Al1 0.00 0.00 2.28; Cl2 -1.83 1.17 2.81; H3 0.96 1.44 1.87; H4 -0.84 -1.63 1.98; H5 -0.57 0.27 0.59; Mo6 1.07 -2.91 2.15; Cl7 1.16 -0.85 3.92; O8 2.94 -2.30 1.42; O9 0.56 -3.99 3.36; Mo(s) -2.03 1.29 0.11; Mo(s) -0.91 -1.51 0.12; Mo(s) 0.97 1.20 0.04; Mo(s) 1.80 -1.29 -0.06; Mo(s) -0.01 -3.98 0.01; Mo(s) 2.71 -3.99 0.14; Mo(s) 4.49 -1.48 0.11"}}, "doubts": ["Some of these results are doubtful; see the notes after them."], "notes_on_the_results": {"doubts": ["AlH3Cl* is 0.12 eV higher in rev-vdW-DF2 in the lowest pose found with no bond past the usual limit."]}, "run_times": ["a search for a fragment's poses with the learned potential PET-MAD (69 atoms): 248 s on 16 vCPUs (Intel Xeon).", "a search for a step's saddles with the learned potential PET-MAD, 2 runs (73 atoms): 2,268 to 2,272 s each on 16 vCPUs (AMD EPYC, Intel Xeon).", "rev-vdW-DF2 search for a saddle and its ends in our DFT code, with the learned potential PET-MAD choosing the steps, 2 runs (73 atoms): 1,145 to 7,300 s each on 16 vCPUs (AMD EPYC).", "rev-vdW-DF2 relaxation of a slab in our DFT code (64 atoms): 29 s on 16 vCPUs (AMD EPYC).", "rev-vdW-DF2 single point on a slab in our DFT code, with a search for lower electronic states, 3 runs (64 to 73 atoms): 20 to 550 s each on 16 vCPUs (AMD EPYC).", "r²SCAN+rVV10 single point on a slab in our DFT code, with a search for lower electronic states, 2 runs (64 to 73 atoms): 166 to 231 s each on 16 vCPUs (AMD EPYC).", "optB88-vdW single point on a slab in our DFT code, with a search for lower electronic states, 2 runs (64 to 73 atoms): 41 to 181 s each on 16 vCPUs (AMD EPYC, Intel Xeon).", "RPBE single point on a slab in our DFT code, with a search for lower electronic states, 2 runs (64 to 73 atoms): 45 to 53 s each on 16 vCPUs (AMD EPYC).", "searches for saddles and their ends with a learned potential, and not DFT (73 atoms): 40 s on one shared H100.", "rev-vdW-DF2 force constants of an adsorbate by finite differences in our DFT code, 2 runs (73 atoms): 415 to 643 s each on 16 vCPUs (AMD EPYC, Intel Xeon)."]}